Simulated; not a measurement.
{"formula": "NaInGa2I4", "space_group": "P2/m", "property": "Bader charges", "method": {"name": "r²SCAN+rVV10, with Bader's analysis of the density", "program": "our DFT code", "known_error": "In our tests on over 100 crystals, our DFT code's and VASP's mean charges of an element differed by 0.01 e in the median, and by about 0.3 e at most, in perchlorates, where our DFT code's match a calculation with all the electrons."}, "notes": ["Sites are numbered by element in the order of the structure's list, and are given only where an element's atoms differ by 0.05 e or more.", "A Bader charge is not an oxidation state: in a salt it's usually smaller, and in an alloy it also counts how the atoms share the space.", "Our own script averages the atoms' charges, and gives any maximum of the density on a bond between two like atoms of a non-metal or metalloid to those atoms.", "The values leave out spin–orbit coupling.", "The remaining notes are on the crystal's structure and ground state.", "The gap of a halide in r²SCAN+rVV10 is typically 25 to 35% too narrow, by our tests."], "structure": {"cell": {"a": 8.051, "b": 4.64, "c": 8.13, "beta": 109.22}, "sites": [["Na", "1a", 0, 0, 0], ["In", "1f", 0, 0.5, 0.5], ["Ga", "1e", 0.5, 0.5, 0], ["Ga", "1g", 0.5, 0, 0.5], ["I", "2m", 0.2584, 0, 0.7644], ["I", "2n", 0.25, 0.5, 0.2389]], "relaxed_in": "r²SCAN+rVV10", "starting_structure": "a calculated one from the Alexandria database"}, "values": {"mean_charges_e": {"Na": 0.87, "In": 0.61, "Ga": 0.56, "I": -0.65}, "charges_of_unlike_sites_e": {"I1": -0.62, "I2": -0.67}, "mean_basin_volumes_Å3": {"Na": 10.7, "In": 30.3, "Ga": 24.8, "I": 49.0}}, "ground_state": {"method": "r²SCAN+rVV10", "program": "our DFT code", "energy_above_hull_meV_per_atom": 103, "magnetic_order": "none"}, "run_times": {"this_property": ["Our DFT code, r²SCAN+rVV10 single point with Bader charges (8 atoms, 140 k-points): 24 s on 4 vCPUs (Intel Xeon)."]}}